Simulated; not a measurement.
{"formula": "Ni3RuSi2", "space_group": "Pmc2_1", "property": "Bader charges", "method": {"name": "r²SCAN, with Bader's analysis of the density", "program": "our DFT code", "known_error": "In our tests on over 100 crystals, our DFT code's and VASP's mean charges of an element differed by 0.01 e in the median, and by about 0.3 e at most, in perchlorates, where our DFT code's match a calculation with all the electrons."}, "notes": ["Sites are numbered by element in the order of the structure's list, and are given only where an element's atoms differ by 0.05 e or more.", "A Bader charge is not an oxidation state: in a salt it's usually smaller, and in an alloy it also counts how the atoms share the space.", "Our own script averages the atoms' charges, and gives any maximum of the density on a bond between two like atoms of a non-metal or metalloid to those atoms.", "Electrons between the atoms, as in an electride, count as an atom's unless the density has a maximum there."], "structure": {"cell": {"a": 3.601, "b": 6.882, "c": 5.538}, "sites": [["Ni", "2a", 0, 0.0732, 0], ["Ni", "2a", 0, 0.3024, 0.3926], ["Ni", "2b", 0.5, 0.1849, 0.6869], ["Ru", "2b", 0.5, 0.4332, 0.0719], ["Si", "2a", 0, 0.374, 0.7901], ["Si", "2b", 0.5, 0.124, 0.2836]], "relaxed_in": "r²SCAN", "starting_structure": "a calculated one from the Alexandria database"}, "values": {"mean_charges_e": {"Ni": -0.27, "Ru": -0.41, "Si": 0.62}, "charges_of_unlike_sites_e": {"Ni1": 0.01, "Ni2": -0.38, "Ni3": -0.46}, "mean_basin_volumes_Å3": {"Ni": 11.2, "Ru": 15.0, "Si": 10.1}}, "ground_state": {"method": "r²SCAN", "program": "our DFT code", "energy_above_hull_meV_per_atom": 0, "magnetic_order": "none"}, "run_times": {"this_property": ["Our DFT code, r²SCAN single point with Bader charges (12 atoms, 660 k-points): 2.4 min on 4 vCPUs (AMD EPYC)."]}}